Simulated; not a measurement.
{"formula": "Li2CuO2F", "space_group": "C2/m", "property": "effective masses", "method": {"name": "r²SCAN without spin–orbit coupling or phonons, as the bare bands' conductivity masses, averaged over each edge's carriers at 300 K", "program": "The DFT code and BoltzTraP2 26.3.1", "known_error": "We have no test on the edges of a gap that may lie between d levels, whose masses depend strongly on the functional."}, "notes": ["A carrier's mass is the harmonic mean over directions.", "The distance to the next band is the least at one k-point, among the states within 0.1 eV of the edge.", "Values are capped at 50 mₑ. A heavier mass is only rough, and the interpolation's noise can make it far too light.", "Coordinates of k are in the reciprocal axes of the conventional cell.", "The remaining notes are on the crystal's structure and ground state.", "In our tests on oxides and fluorides of Cu or Ag that is beyond divalent, the gap in r²SCAN was typically 45 to 65% narrower than HSE06's, which may itself be too wide."], "caution": "Some of these results are doubtful; see the notes after them.", "values": {"electron_mass_mₑ": 2.0, "electron_masses_by_direction_mₑ": {"along b": 0.72, "at 2° from a": 16, "at 2° from the normal to the ab plane": "over 50"}, "electron_density_of_states_mass_mₑ": 6.1, "effective_density_of_conduction_states_at_300_K_per_cm3": 3.7e+20, "conduction_bottom_at": "near k = (0, 0.29, 0.01)", "distance_to_the_next_conduction_band_eV": 0.32, "hole_mass_mₑ": 2.7, "hole_masses_by_direction_mₑ": {"along a": 1.5, "along b": 2.2, "normal to the ab plane": "over 50"}, "hole_density_of_states_mass_mₑ": 5.2, "effective_density_of_valence_states_at_300_K_per_cm3": 3e+20, "valence_top_at": "zone-boundary point k = (0, 0, 0.5)", "distance_to_the_next_valence_band_eV": 0.0}, "structure": {"cell": {"a": 5.582, "b": 2.705, "c": 14.538, "beta": 100.76}, "sites": [["Li", "2a", 0, 0, 0], ["Li", "2d", 0, 0.5, 0.5], ["Li", "4i", 0.1743, 0, 0.8375], ["Cu", "4i", 0.343, 0, 0.6692], ["O", "4i", 0.1611, 0, 0.2465], ["O", "4i", 0.1537, 0, 0.4152], ["F", "4i", 0.3892, 0, 0.0793]], "relaxed_in": "r²SCAN", "starting_structure": "a calculated one, made by putting other elements into a structure from the Materials Project or the Crystallography Open Database and relaxing it with the learned potential PET-OMat"}, "ground_state": {"method": "r²SCAN", "program": "dft", "energy_above_hull_meV_per_atom": 33, "magnetic_order": "none"}, "notes_on_the_results": {"notes": ["Electrons, whose edge lies at a point near k = (0, 0.29, 0.01): 0.72 mₑ along b, 16.0 at 2° from a and 70 at 2° from the normal to the ab plane, with a harmonic mean of 2.04. Their density-of-states mass, with all bands and valleys, is 6.06 mₑ. At the edge's own wavevector, the next band lies 0.46 eV higher. Among the states within 0.1 eV of the edge, that vertical distance falls to about 0.32 eV.", "Holes, whose edge lies at the zone-boundary point k = (0, 0, 0.5): 1.50 mₑ along a, 2.20 along b and over 1400 normal to the ab plane, with a harmonic mean of 2.68. Their density-of-states mass, with all bands and valleys, is 5.24 mₑ. Two bands meet at the edge, to within 5 meV.", "The gap of these bands, 0.91 eV, is well under HSE06's with spin–orbit coupling, 2.50, but HSE06 can overstate the gaps of such compounds, so either may be the nearer."]}, "run_times": {"this_property": ["r²SCAN single point with band energies, 5 runs (12 atoms, 240 k-points): from 6 s (bands at 152 k-points) to 13 s (bands at 254 k-points) on 16 vCPUs, summing to 41 s.", "r²SCAN single point with band energies (12 atoms, 240 k-points, bands at 2 k-points): 8 s on 4 vCPUs (AMD EPYC).", "BoltzTraP2, band interpolation and Boltzmann transport (12 atoms, 4 bands, 664 irreducible k-points): 21 s on 4 vCPUs (AMD EPYC).", "Together these used 13 vCPU-minutes."]}}